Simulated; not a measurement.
{"material": "amorphous Al₀.₆Hf₀.₄O₁.₇ on SiGe", "family": "amorphous insulators on silicon, germanium and other cubic channels", "design": {"channel": "SiGe", "host": "Al", "guest": "Hf", "share": 0.4, "nitrogen": 0}, "what": "one cell of amorphous Al₀.₆Hf₀.₄O₁.₇", "formula": "Al24Hf16O68", "method": "Quenched from the melt with the learned potential PET-MAD, which also gave the vibrations, and relaxed with its cell in r²SCAN (our DFT code). The gap with vibrations is from one snapshot, so its difference from the gap at rest is noisy. A gap is at Γ. It passes over one filled level for every 20 anions, and up to as many empty ones that are spread over fewer than ten atoms. The optical permittivity is from r²SCAN in VASP.", "check_against_measurements": {"summary": "This method failed its check, against internal photoemission from one group on 12 channels and photoemission from seven groups on silicon. Between channels, a change in the insulator's conduction edge over the channel's valence edge was 0.68 eV off (root mean square), where 0.5 was allowed and predicting no change gives 0.70. A change of insulator was 0.69 eV off for electrons, against 0.64, and 0.87 for holes, against 0.92. Without silica, both were about twice as far off as predicting no change. Against internal photoemission, the conduction edges of insulators other than silica lay 0.5 eV too low on silicon, on average, and 0.5 eV too high on germanium. Barriers for holes were 0.7 eV too high on average, and Al₂O₃'s and HfO₂'s on silicon 0.9 to 2.3 eV too high. Nine of the alloy channels weren't compared, SiGe among them. The channel's gap, which the barrier for electrons subtracts, is unchecked, as are the density, the permittivity and the bonds.", "properties": {}}, "caveats": ["By our own rule, a cell is partly crystallised if its cations' strongest Bragg peak is over half a perfect crystal's. Glassy ones have 0.15 to 0.4 of it, and some lie between.", "The hybrid's gaps of these glasses can miss those of real films by about 2 eV either way. Silica's is 9.9 eV against a measured 8.9 (Afanas'ev and Stesmans, 2000)."], "quench_ps": 14.7, "partly_crystallised": false, "density_g_cm3": 5.698, "optical_permittivity_zz": 3.245, "gap_ev": {"r2scan": 4.685, "hse06": 5.768, "dielectric_dependent_pbe0": 7.088, "dielectric_dependent_pbe0_with_vibrations": 6.924}, "cations": {"Al": {"anions_around": 4.375, "median_bond_angstrom": 1.788}, "Hf": {"anions_around": 6.438, "median_bond_angstrom": 2.119}}, "largest_force_left_ev_angstrom": 0.022, "structure_from_learned_potential": {"lattice_angstrom": [[11.022, 0.0, 0.0], [0.0, 11.022, 0.0], [0.0, 0.0, 11.022]], "sites_fractional": [["Hf", 0.5353, 0.8855, 0.5279], ["O", 0.7595, 0.5941, 0.4411], ["O", 0.01, 0.3561, 0.756], ["Hf", 0.9408, 0.6271, 0.4694], ["Al", 0.2033, 0.206, 0.6892], ["Hf", 0.3971, 0.5771, 0.9457], ["O", 0.8166, 0.5186, 0.8099], ["Al", 0.0658, 0.4712, 0.2785], ["Al", 0.3741, 0.6693, 0.5614], ["O", 0.5688, 0.8494, 0.3625], ["Al", 0.7793, 0.3956, 0.55], ["O", 0.3501, 0.6395, 0.3986], ["O", 0.151, 0.8486, 0.6854], ["Al", 0.5503, 0.923, 0.2285], ["Al", 0.779, 0.0852, 0.5987], ["Al", 0.7229, 0.0881, 0.0906], ["Hf", 0.2847, 0.6523, 0.2278], ["O", 0.9451, 0.6082, 0.9952], ["Al", 0.2634, 0.048, 0.8561], ["O", 0.0164, 0.0351, 0.3232], ["O", 0.2246, 0.6213, 0.6011], ["O", 0.5859, 0.1229, 0.0044], ["O", 0.2827, 0.0601, 0.696], ["Hf", 0.0352, 0.4737, 0.8972], ["O", 0.9432, 0.7307, 0.6182], ["O", 0.6702, 0.9575, 0.6216], ["Al", 0.0289, 0.0832, 0.4872], ["O", 0.0196, 0.2366, 0.4279], ["O", 0.9088, 0.3536, 0.9734], ["O", 0.5389, 0.3319, 0.1397], ["O", 0.4236, 0.403, 0.3928], ["O", 0.1971, 0.3384, 0.5964], ["O", 0.9299, 0.8816, 0.807], ["O", 0.1121, 0.0605, 0.109], ["Hf", 0.0938, 0.1866, 0.2449], ["O", 0.9177, 0.5519, 0.2784], ["O", 0.5512, 0.5683, 0.815], ["O", 0.7764, 0.0924, 0.7652], ["O", 0.0592, 0.6263, 0.7979], ["Al", 0.1885, 0.6976, 0.7348], ["O", 0.3613, 0.0128, 0.9769], ["O", 0.0649, 0.1574, 0.6326], ["O", 0.3159, 0.674, 0.8285], ["Hf", 0.6613, 0.2066, 0.3206], ["Al", 0.0856, 0.8899, 0.346], ["O", 0.7634, 0.7713, 0.9358], ["O", 0.993, 0.1376, 0.8858], ["Hf", 0.2388, 0.9104, 0.0915], ["O", 0.8312, 0.259, 0.6251], ["Al", 0.7532, 0.5788, 0.2769], ["O", 0.5659, 0.6113, 0.0396], ["O", 0.1431, 0.9563, 0.4849], ["Al", 0.6698, 0.4581, 0.8065], ["O", 0.7271, 0.7445, 0.7177], ["O", 0.1648, 0.9376, 0.9118], ["Hf", 0.8797, 0.6862, 0.8173], ["O", 0.3928, 0.0011, 0.4847], ["O", 0.7718, 0.7101, 0.1772], ["O", 0.9159, 0.9942, 0.5687], ["O", 0.3964, 0.9726, 0.2136], ["O", 0.0443, 0.8394, 0.0859], ["O", 0.928, 0.4499, 0.5417], ["Al", 0.5635, 0.4945, 0.1525], ["O", 0.3243, 0.7382, 0.0702], ["O", 0.6588, 0.0388, 0.2256], ["O", 0.1216, 0.5925, 0.18], ["O", 0.239, 0.2117, 0.848], ["O", 0.6654, 0.4799, 0.6369], ["Al", 0.5134, 0.9787, 0.9772], ["Al", 0.6171, 0.639, 0.6857], ["Al", 0.8538, 0.3586, 0.1231], ["Hf", 0.5566, 0.5095, 0.4577], ["O", 0.5739, 0.8661, 0.0808], ["O", 0.5561, 0.9208, 0.8414], ["Al", 0.2802, 0.3203, 0.9571], ["Hf", 0.261, 0.4683, 0.4858], ["O", 0.9828, 0.769, 0.3467], ["Al", 0.2641, 0.936, 0.5919], ["O", 0.8087, 0.9999, 0.9964], ["Al", 0.9949, 0.8791, 0.6551], ["O", 0.2573, 0.2654, 0.1016], ["O", 0.5463, 0.6915, 0.5541], ["O", 0.4197, 0.5124, 0.5855], ["Al", 0.5566, 0.2814, 0.9841], ["Hf", 0.8715, 0.2454, 0.8209], ["O", 0.7356, 0.4617, 0.1593], ["Al", 0.6685, 0.7351, 0.0553], ["O", 0.6789, 0.365, 0.4262], ["O", 0.6761, 0.3203, 0.8819], ["O", 0.3759, 0.8211, 0.6101], ["O", 0.432, 0.3691, 0.9284], ["O", 0.4827, 0.1825, 0.319], ["O", 0.7186, 0.1212, 0.456], ["O", 0.0999, 0.5438, 0.4225], ["Hf", 0.9612, 0.6965, 0.1544], ["O", 0.2101, 0.396, 0.3078], ["O", 0.5863, 0.5731, 0.2891], ["O", 0.2126, 0.4637, 0.9372], ["Al", 0.015, 0.313, 0.5818], ["Hf", 0.9926, 0.9821, 0.9677], ["Al", 0.3748, 0.0658, 0.3429], ["O", 0.7809, 0.2195, 0.1622], ["O", 0.9983, 0.3442, 0.1979], ["O", 0.2554, 0.1649, 0.3202], ["Hf", 0.7259, 0.9174, 0.8041], ["O", 0.2094, 0.8307, 0.2619], ["O", 0.3861, 0.5093, 0.1486], ["Hf", 0.3643, 0.3169, 0.2398]]}, "structure_after_r2scan": {"lattice_angstrom": [[10.95, 0.137, -0.063], [0.137, 10.994, -0.079], [-0.063, -0.079, 11.118]], "sites_fractional": [["Hf", 0.5351, 0.8844, 0.5279], ["O", 0.7577, 0.5963, 0.4368], ["O", 0.0131, 0.3543, 0.7555], ["Hf", 0.938, 0.6267, 0.4679], ["Al", 0.2049, 0.2058, 0.6911], ["Hf", 0.3951, 0.5805, 0.9451], ["O", 0.8196, 0.5163, 0.8115], ["Al", 0.067, 0.4715, 0.2779], ["Al", 0.3711, 0.6688, 0.5595], ["O", 0.5732, 0.8543, 0.3637], ["Al", 0.7801, 0.393, 0.5507], ["O", 0.3469, 0.6389, 0.3982], ["O", 0.1466, 0.8477, 0.6835], ["Al", 0.5547, 0.9231, 0.2283], ["Al", 0.7768, 0.0859, 0.5999], ["Al", 0.7238, 0.0892, 0.0896], ["Hf", 0.2859, 0.6525, 0.2269], ["O", 0.9458, 0.6096, 0.9962], ["Al", 0.2593, 0.0492, 0.861], ["O", 0.0111, 0.0335, 0.3264], ["O", 0.2229, 0.6205, 0.5994], ["O", 0.5855, 0.1251, 0.0047], ["O", 0.2804, 0.0561, 0.7021], ["Hf", 0.0342, 0.4743, 0.8962], ["O", 0.9377, 0.7293, 0.6175], ["O", 0.6689, 0.96, 0.6217], ["Al", 0.0273, 0.0816, 0.4901], ["O", 0.0195, 0.2354, 0.4307], ["O", 0.9137, 0.3515, 0.9738], ["O", 0.5426, 0.3308, 0.1409], ["O", 0.4266, 0.4034, 0.3892], ["O", 0.2006, 0.3357, 0.5953], ["O", 0.9264, 0.8794, 0.8073], ["O", 0.1078, 0.061, 0.1127], ["Hf", 0.0872, 0.1838, 0.253], ["O", 0.9176, 0.554, 0.2769], ["O", 0.5514, 0.5697, 0.8139], ["O", 0.7755, 0.0953, 0.7645], ["O", 0.0574, 0.6252, 0.7973], ["Al", 0.1843, 0.696, 0.7332], ["O", 0.3583, 0.0162, 0.9829], ["O", 0.0665, 0.1582, 0.6325], ["O", 0.3124, 0.6755, 0.8272], ["Hf", 0.6639, 0.2046, 0.3204], ["Al", 0.0853, 0.8886, 0.3474], ["O", 0.7605, 0.7735, 0.9358], ["O", 0.9989, 0.1323, 0.8822], ["Hf", 0.2406, 0.9116, 0.094], ["O", 0.8313, 0.2579, 0.6257], ["Al", 0.7518, 0.5812, 0.2741], ["O", 0.565, 0.6117, 0.0392], ["O", 0.1462, 0.9573, 0.4832], ["Al", 0.6718, 0.4581, 0.8065], ["O", 0.721, 0.7448, 0.7188], ["O", 0.1662, 0.9346, 0.9147], ["Hf", 0.8756, 0.6864, 0.8174], ["O", 0.3935, 0.0039, 0.4892], ["O", 0.7692, 0.7123, 0.1764], ["O", 0.9164, 0.9945, 0.571], ["O", 0.3976, 0.9701, 0.2173], ["O", 0.0416, 0.8392, 0.0871], ["O", 0.9267, 0.4501, 0.5439], ["Al", 0.562, 0.4947, 0.1507], ["O", 0.3234, 0.7371, 0.0698], ["O", 0.6635, 0.0373, 0.2223], ["O", 0.1223, 0.592, 0.1833], ["O", 0.2416, 0.2148, 0.848], ["O", 0.6674, 0.4799, 0.637], ["Al", 0.5116, 0.9824, 0.9787], ["Al", 0.6133, 0.6378, 0.6849], ["Al", 0.8545, 0.3571, 0.1211], ["Hf", 0.5581, 0.5116, 0.4532], ["O", 0.5721, 0.8676, 0.0794], ["O", 0.5522, 0.9282, 0.8411], ["Al", 0.2857, 0.3241, 0.9553], ["Hf", 0.2627, 0.4644, 0.4846], ["O", 0.9842, 0.7684, 0.3483], ["Al", 0.261, 0.9352, 0.5956], ["O", 0.8075, 0.0023, 0.9908], ["Al", 0.9888, 0.8761, 0.6567], ["O", 0.2705, 0.2642, 0.0951], ["O", 0.5458, 0.6905, 0.5513], ["O", 0.422, 0.5124, 0.5825], ["Al", 0.5602, 0.284, 0.9843], ["Hf", 0.8766, 0.2438, 0.8197], ["O", 0.7361, 0.4632, 0.1565], ["Al", 0.667, 0.7348, 0.0525], ["O", 0.6824, 0.3649, 0.424], ["O", 0.6795, 0.3216, 0.8836], ["O", 0.3747, 0.8204, 0.6082], ["O", 0.4359, 0.3739, 0.9274], ["O", 0.485, 0.1782, 0.321], ["O", 0.721, 0.1212, 0.4558], ["O", 0.0976, 0.5381, 0.4242], ["Hf", 0.9602, 0.698, 0.1552], ["O", 0.2111, 0.3925, 0.3066], ["O", 0.5841, 0.5746, 0.2865], ["O", 0.2128, 0.4669, 0.9378], ["Al", 0.0179, 0.3145, 0.5834], ["Hf", 0.9925, 0.9798, 0.9686], ["Al", 0.3761, 0.0641, 0.3468], ["O", 0.785, 0.2184, 0.1618], ["O", 0.9977, 0.3438, 0.2003], ["O", 0.255, 0.1625, 0.3163], ["Hf", 0.7223, 0.9221, 0.8041], ["O", 0.2095, 0.8319, 0.2611], ["O", 0.3865, 0.5095, 0.1472], ["Hf", 0.3664, 0.3124, 0.2378]]}, "run_times": ["r²SCAN and HSE06 on the channel's crystal in our DFT code (8 atoms): 40 s on 16 vCPUs (AMD EPYC).", "melt, quench and vibrations of the glass with PET-MAD, 6 runs (108 atoms): 1,012 to 2,528 s each on 4 vCPUs (AMD EPYC, Intel Xeon).", "r²SCAN relaxation of the glass in our DFT code, 6 runs (108 atoms): 90 to 277 s each on 16 vCPUs (AMD EPYC, Intel Xeon).", "levels of the glass in our DFT code, once with HSE06 and twice with dielectric-dependent PBE0, 6 runs (108 atoms): 257 to 540 s each on 16 vCPUs (AMD EPYC, Intel Xeon).", "melt and quench of the insulator on the channel with PET-MAD, 10 runs (239 atoms): 541 to 3,159 s each on 16 vCPUs (AMD EPYC, Intel Xeon).", "r²SCAN relaxation of the stack in our DFT code, 10 runs (239 atoms): 146 to 323 s each on 16 vCPUs (AMD EPYC, Intel Xeon)."]}